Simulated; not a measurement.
{"formula": "PdAl2", "space_group": "Fm-3m", "property": "core-level shift in X-ray photoemission", "of": {"line": "Pd 3d", "reference": "palladium, in space group 225"}, "method": {"name": "r²SCAN without spin–orbit coupling, with a core electron lifted to the Fermi level on one atom in a supercell of 24 atoms, and the valence electrons relaxed (ΔSCF). Our own script subtracts the reference crystal's result", "program": "VASP 6.6.1", "known_error": "In our tests on 43 lines of metals it missed the measured shifts by 0.3 eV on average, and Pd's and Pt's in intermetallics were about 0.6 too high."}, "notes": ["A positive shift is a higher binding energy than the reference's. The initial-state part is from the level's depth in the ground state, and the screening part is positive where the hole is screened less well than in the reference. Satellites, vibrations and surfaces are left out.", "The level's depth is from the crystal's own cell, and the screening part from two runs of the supercell with the same settings, with the hole and without. There the hole's atom is a species of its own, and the others may have softer PAW files.", "The reference was calculated at its measured structure."], "values": {"binding_energy_from_the_fermi_level_eV": 337.36, "binding_energy_shift_eV": 2.28, "initial_state_part_eV": 1.5, "screening_part_eV": 0.78, "counted_from": "the Fermi level", "reference_counted_from": "the Fermi level"}, "structure": {"cell": {"a": 5.902}, "sites": [["Pd", "4a", 0, 0, 0], ["Al", "8c", 0.25, 0.25, 0.25]], "relaxed_in": "r²SCAN", "starting_structure": "a calculated one from the Materials Project"}, "ground_state": {"method": "r²SCAN", "program": "our DFT code", "energy_above_hull_meV_per_atom": 39, "magnetic_order": "none"}, "run_times": {"this_property": ["VASP, r²SCAN ground state with its core levels, 2 runs: 15 s (1 atom, 24×24×24 k-mesh) and 18 s (3 atoms, 16×16×16 k-mesh) on 16 vCPUs (AMD EPYC).", "VASP, r²SCAN ΔSCF core-level binding energy from a ground state and a core-hole run, 2 runs (4×4×4 k-mesh): 96 s (24 atoms) and 4.9 min (27 atoms) on 16 vCPUs (AMD EPYC).", "Together these used 1.9 vCPU-hours.", "Its runs, timed or not, include those on its reference."]}}